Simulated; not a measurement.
{"formula": "CaY2Au4Zn", "space_group": "R-3m", "property": "electric field gradients and quadrupole couplings", "method": {"name": "r²SCAN", "program": "dft", "known_error": "These runs use's own PAW data, which differ from the ground state's."}, "notes": ["The gradients are for atoms at rest. Vzz is the tensor's principal value of largest size. A coupling is the size of eQVzz/h, for the isotope's tabulated quadrupole moment Q (Stone, IAEA, INDC(NDS)-0833, 2021). A site's number counts its element's sites in the structure's order.", "Spin–orbit coupling is left out, which can move the gradients at and beside Au. In our tests it moved some heavy elements' by next to nothing, and Bi's in Bi₂Se₃ by over half."], "caution": "Some of these results are doubtful; see the notes after them.", "values": {"sites": {"Ca": {"Vzz_1e21_V_per_m2": -0.99, "asymmetry": 0.0, "isotope": "43Ca", "quadrupole_coupling_size_MHz": 0.977, "highest_NQR_line_MHz": 0.209}, "Y": {"Vzz_1e21_V_per_m2": 3.8, "asymmetry": 0.0}, "Au1": {"Vzz_1e21_V_per_m2": 10.5, "asymmetry": 0.0, "Vzz_axis": "along c (along its bonds to Ca and Y)", "isotope": "197Au", "quadrupole_coupling_size_MHz": 139, "highest_NQR_line_MHz": 69.7}, "Au2": {"Vzz_1e21_V_per_m2": -12.2, "asymmetry": 0.0, "Vzz_axis": "along c (towards a neighbouring Zn)", "isotope": "197Au", "quadrupole_coupling_size_MHz": 161, "highest_NQR_line_MHz": 80.5}, "Zn": {"Vzz_1e21_V_per_m2": -0.7, "asymmetry": 0.0, "isotope": "67Zn", "quadrupole_coupling_size_MHz": 2.07, "highest_NQR_line_MHz": 0.621}}}, "structure": {"cell": {"a": 4.946, "c": 24.123}, "sites": [["Ca", "3a", 0, 0, 0], ["Y", "6c", 0, 0, 0.2431], ["Au", "6c", 0, 0, 0.1226], ["Au", "6c", 0, 0, 0.3814], ["Zn", "3b", 0, 0, 0.5]], "relaxed_in": "r²SCAN", "starting_structure": "a calculated one from the Alexandria database"}, "ground_state": {"method": "r²SCAN", "program": "dft", "energy_above_hull_meV_per_atom": 88, "magnetic_order": "none"}, "notes_on_the_results": {"notes": ["By Löwdin's projections in the DFT code, Au1's d orbitals hold 9.63 electrons, and dxy + dx²−y² − (dxz + dyz)/2 − dz² is +0.01, with z along the axis of Vzz; Au2's d orbitals hold 9.67 electrons, and dxy + dx²−y² − (dxz + dyz)/2 − dz² is −0.02, with z along the axis of Vzz. These counts move charge from anions to cations, so they compare only between sites with like neighbours, and to about 0.03 electron. A positive imbalance makes Vzz more positive, but uneven p orbitals, which aren't counted, often outweigh it.", "The gradient at Au1 and Au2 is less sure than the known error says. Those of linear gold(I) were 11 to 38% too small, and those of square-planar gold(III) up to 1.9 mm/s off, most of all where the measured one is near zero.", "At Ca, Y and Zn, a coarser mesh of k-points may change the gradient by up to a quarter, or by 0.04 × 10²¹ V/m² where it is small."]}, "run_times": {"this_property": ["r²SCAN single point with electric field gradients (8 atoms, 2,704 k-points): 56 s on 4 vCPUs (Intel Xeon).", "r²SCAN single point with electric field gradients on a coarser k-mesh as a check (8 atoms, 1,323 k-points): 43 s on 4 vCPUs (Intel Xeon).", "r²SCAN single point (8 atoms, 500 k-points): 25 s on 4 vCPUs (AMD EPYC).", "Together these used 8.3 vCPU-minutes."]}}